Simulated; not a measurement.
{"material": "amorphous Si₀.₆Al₀.₄O₀.₇₂N₀.₇₂ on GaN", "family": "amorphous insulators on GaN and silicon carbide", "design": {"channel": "GaN", "host": "Si", "guest": "Al", "share": 0.4, "nitrogen": 0.5}, "what": "one periodic stack of amorphous Si₀.₆Al₀.₄O₀.₇₂N₀.₇₂ and GaN(0001), with two interfaces", "formula": "Al22Ga120H18N164O44Si34", "method": "Quenched from the melt with the learned potential PET-MAD, and partly relaxed in r²SCAN with the channel's inner planes held. The barriers use this stack's line-up, HSE06 edges for the channel, and dielectric-dependent PBE0 edges for the vibrating glass. The channel is two mirrored halves, whose backs are capped with hydrogen and face each other across a gap.", "check_against_measurements": {"summary": "Barriers for holes were compared with 18 photoemission values from three groups, mostly of simple oxides on GaN. A change of insulator within one group's values was 0.63 eV off, against 1.03 eV for predicting no change, but among the metal oxides alone it was hardly better than predicting no change. Barriers for electrons failed the same check (1.6 eV off, no better than no change), and oxynitrides, the interface's own dipole and the other properties are unchecked.", "properties": {"barrier for holes": {"bar": "missed, with an error in a change of 0.63 eV, where 0.5 was allowed and predicting no change gives 1.03", "least_change_taken_as_resolved": "0.65 eV"}}, "failed": {"barrier for electrons": "an error in a change of 1.63 eV, against a bar of 0.50 and 1.60 for predicting no change"}}, "known_limit": "Against 12 measured cases on GaN and SiC, ten of this method's conduction edges were within about 0.8 eV, as often high as low. MgO's was about 3 eV too low, and that of an oxide of Al and Ti 1.5 eV too high. So a change in the barrier for electrons between insulators was no better than predicting none.", "caveats": ["By our own rule, a cell is partly crystallised if its cations' strongest Bragg peak is over half a perfect crystal's. Glassy ones have 0.15 to 0.4 of it, and some lie between.", "The hybrid's gaps of these glasses can miss those of real films by about 2 eV either way. Silica's is 9.9 eV against a measured 8.9 (Afanas'ev and Stesmans, 2000), and MgO's barriers on GaN are 2.3 eV for holes and 0.1 for electrons, against a measured 1.2 and 2.8 (Supardan and colleagues, 2019)."], "against_photoemission": "This very pair wasn't compared. In the check's SiO₂ on GaN, the barrier for holes is within 0.1 eV of the median of 2 series of measurements (whose values span 1.2 eV). In the check's Si₃N₄ on GaN, the barrier for holes is 0.53 eV above one group's measured value. Nitrogen moves the valence edge, and this design may miss by another amount.", "quench_ps": 13.8, "partly_crystallised": false, "strongest_bragg_peak_of_the_cations": 0.169, "barriers_ev": {"electrons": 2.289, "holes": 0.393}, "r2scan_gap_at_one_k_point_ev": 0.609, "largest_force_left_ev_angstrom": 0.063, "structure_from_learned_potential": {"lattice_angstrom": [[9.567, 5.524, 0.0], [-9.567, 5.524, 0.0], [0.0, 0.0, 47.245]], "sites_fractional": [["Ga", 0.9949, 0.5034, 0.592], ["Ga", 0.1597, 0.8434, 0.5928], ["Ga", 0.9879, 0.9955, 0.5966], ["Ga", 0.1584, 0.3303, 0.5923], ["Ga", 0.3222, 0.6605, 0.5926], ["Ga", 0.3385, 0.1715, 0.5954], ["Ga", 0.4973, 0.5098, 0.5916], ["Ga", 0.66, 0.8279, 0.5963], ["Ga", 0.4956, 0.995, 0.5944], ["Ga", 0.6656, 0.3362, 0.5945], ["Ga", 0.8233, 0.6595, 0.5952], ["Ga", 0.8283, 0.1677, 0.5867], ["N", 0.161, 0.6735, 0.5798], ["N", 0.3362, 0.0064, 0.5801], ["N", 0.1614, 0.1597, 0.5828], ["N", 0.3204, 0.496, 0.5777], ["N", 0.4948, 0.8288, 0.581], ["N", 0.4995, 0.3383, 0.5807], ["N", 0.6671, 0.6707, 0.5792], ["N", 0.8262, 0.9984, 0.5811], ["N", 0.6594, 0.164, 0.5806], ["N", 0.828, 0.4989, 0.5793], ["N", 0.9873, 0.8323, 0.5813], ["N", 0.9945, 0.3325, 0.5783], ["Ga", 0.1666, 0.6679, 0.5387], ["Ga", 0.3341, 0.0012, 0.5389], ["Ga", 0.1663, 0.165, 0.5398], ["Ga", 0.332, 0.4999, 0.5377], ["Ga", 0.4998, 0.8324, 0.5394], ["Ga", 0.4997, 0.3338, 0.5393], ["Ga", 0.6674, 0.6674, 0.5387], ["Ga", 0.8324, 0.9975, 0.5386], ["Ga", 0.6638, 0.1663, 0.5382], ["Ga", 0.8324, 0.5004, 0.5386], ["Ga", 0.9975, 0.8326, 0.5394], ["Ga", 0.0011, 0.3346, 0.5373], ["N", 0.0, 0.5, 0.5254], ["N", 0.1667, 0.8333, 0.5254], ["N", 0.0, 0.0, 0.5254], ["N", 0.1667, 0.3333, 0.5254], ["N", 0.3333, 0.6667, 0.5254], ["N", 0.3333, 0.1667, 0.5254], ["N", 0.5, 0.5, 0.5254], ["N", 0.6667, 0.8333, 0.5254], ["N", 0.5, 0.0, 0.5254], ["N", 0.6667, 0.3333, 0.5254], ["N", 0.8333, 0.6667, 0.5254], ["N", 0.8333, 0.1667, 0.5254], ["Ga", 0.0, 0.5, 0.4839], ["Ga", 0.1667, 0.8333, 0.4839], ["Ga", 0.0, 0.0, 0.4839], ["Ga", 0.1667, 0.3333, 0.4839], ["Ga", 0.3333, 0.6667, 0.4839], ["Ga", 0.3333, 0.1667, 0.4839], ["Ga", 0.5, 0.5, 0.4839], ["Ga", 0.6667, 0.8333, 0.4839], ["Ga", 0.5, 0.0, 0.4839], ["Ga", 0.6667, 0.3333, 0.4839], ["Ga", 0.8333, 0.6667, 0.4839], ["Ga", 0.8333, 0.1667, 0.4839], ["N", 0.1667, 0.6667, 0.4704], ["N", 0.3333, 1.0, 0.4704], ["N", 0.1667, 0.1667, 0.4704], ["N", 0.3333, 0.5, 0.4704], ["N", 0.5, 0.8333, 0.4704], ["N", 0.5, 0.3333, 0.4704], ["N", 0.6667, 0.6667, 0.4704], ["N", 0.8333, 1.0, 0.4704], ["N", 0.6667, 0.1667, 0.4704], ["N", 0.8333, 0.5, 0.4704], ["N", 0.0, 0.8333, 0.4704], ["N", 1.0, 0.3333, 0.4704], ["Ga", 0.1667, 0.6667, 0.429], ["Ga", 0.3333, 1.0, 0.429], ["Ga", 0.1667, 0.1667, 0.429], ["Ga", 0.3333, 0.5, 0.429], ["Ga", 0.5, 0.8333, 0.429], ["Ga", 0.5, 0.3333, 0.429], ["Ga", 0.6667, 0.6667, 0.429], ["Ga", 0.8333, 1.0, 0.429], ["Ga", 0.6667, 0.1667, 0.429], ["Ga", 0.8333, 0.5, 0.429], ["Ga", 0.0, 0.8333, 0.429], ["Ga", 1.0, 0.3333, 0.429], ["N", 0.0, 0.5, 0.4154], ["N", 0.1667, 0.8333, 0.4154], ["N", 0.0, 0.0, 0.4154], ["N", 0.1667, 0.3333, 0.4154], ["N", 0.3333, 0.6667, 0.4154], ["N", 0.3333, 0.1667, 0.4154], ["N", 0.5, 0.5, 0.4154], ["N", 0.6667, 0.8333, 0.4154], ["N", 0.5, 0.0, 0.4154], ["N", 0.6667, 0.3333, 0.4154], ["N", 0.8333, 0.6667, 0.4154], ["N", 0.8333, 0.1667, 0.4154], ["Ga", 0.0, 0.5, 0.374], ["Ga", 0.1667, 0.8333, 0.374], ["Ga", 0.0, 0.0, 0.374], ["Ga", 0.1667, 0.3333, 0.374], ["Ga", 0.3333, 0.6667, 0.374], ["Ga", 0.3333, 0.1667, 0.374], ["Ga", 0.5, 0.5, 0.374], ["Ga", 0.6667, 0.8333, 0.374], ["Ga", 0.5, 0.0, 0.374], ["Ga", 0.6667, 0.3333, 0.374], ["Ga", 0.8333, 0.6667, 0.374], ["Ga", 0.8333, 0.1667, 0.374], ["N", 0.1667, 0.6667, 0.3604], ["N", 0.3333, 1.0, 0.3604], ["N", 0.1667, 0.1667, 0.3604], ["N", 0.3333, 0.5, 0.3604], ["N", 0.5, 0.8333, 0.3604], ["N", 0.5, 0.3333, 0.3604], ["N", 0.6667, 0.6667, 0.3604], ["N", 0.8333, 1.0, 0.3604], ["N", 0.6667, 0.1667, 0.3604], ["N", 0.8333, 0.5, 0.3604], ["N", 0.0, 0.8333, 0.3604], ["N", 1.0, 0.3333, 0.3604], ["H", 0.3333, 1.0, 0.3388], ["H", 0.1667, 0.1667, 0.3388], ["H", 0.3333, 0.5, 0.3388], ["H", 0.5, 0.8333, 0.3388], ["H", 0.6667, 0.6667, 0.3388], ["H", 0.6667, 0.1667, 0.3388], ["H", 0.8333, 0.5, 0.3388], ["H", 0.0, 0.8333, 0.3388], ["H", 1.0, 0.3333, 0.3388], ["Ga", 0.0086, 0.5045, 0.007], ["Ga", 0.178, 0.8423, 0.9978], ["Ga", 0.0062, 0.9992, 0.0022], ["Ga", 0.1798, 0.3417, 0.0006], ["Ga", 0.3467, 0.6768, 0.9945], ["Ga", 0.3423, 0.1692, 0.0067], ["Ga", 0.5213, 0.518, 0.9894], ["Ga", 0.6735, 0.8355, 0.9976], ["Ga", 0.5128, 0.0069, 0.0032], ["Ga", 0.6796, 0.3334, 0.9997], ["Ga", 0.829, 0.6607, 0.9972], ["Ga", 0.8428, 0.1661, 0.002], ["N", 0.176, 0.6738, 0.0113], ["N", 0.3405, 0.002, 0.0154], ["N", 0.1737, 0.1695, 0.0142], ["N", 0.3395, 0.5084, 0.0126], ["N", 0.5088, 0.8379, 0.0137], ["N", 0.5099, 0.3397, 0.0099], ["N", 0.6705, 0.6696, 0.0134], ["N", 0.8398, 0.9976, 0.0146], ["N", 0.6802, 0.1719, 0.0151], ["N", 0.8409, 0.5032, 0.0139], ["N", 0.005, 0.8305, 0.0125], ["N", 0.0091, 0.3374, 0.014], ["Ga", 0.1716, 0.6702, 0.0546], ["Ga", 0.3336, 0.9987, 0.0563], ["Ga", 0.1662, 0.1672, 0.056], ["Ga", 0.3359, 0.5029, 0.0533], ["Ga", 0.5014, 0.8322, 0.0544], ["Ga", 0.5035, 0.3386, 0.054], ["Ga", 0.6659, 0.6666, 0.0537], ["Ga", 0.8323, 0.9973, 0.0553], ["Ga", 0.6683, 0.1675, 0.0558], ["Ga", 0.8331, 0.5016, 0.0556], ["Ga", 0.9999, 0.8316, 0.0542], ["Ga", 0.0013, 0.3326, 0.0559], ["N", 0.0, 0.5, 0.0685], ["N", 0.1667, 0.8333, 0.0685], ["N", 0.0, 0.0, 0.0685], ["N", 0.1667, 0.3333, 0.0685], ["N", 0.3333, 0.6667, 0.0685], ["N", 0.3333, 0.1667, 0.0685], ["N", 0.5, 0.5, 0.0685], ["N", 0.6667, 0.8333, 0.0685], ["N", 0.5, 0.0, 0.0685], ["N", 0.6667, 0.3333, 0.0685], ["N", 0.8333, 0.6667, 0.0685], ["N", 0.8333, 0.1667, 0.0685], ["Ga", 0.0, 0.5, 0.1099], ["Ga", 0.1667, 0.8333, 0.1099], ["Ga", 0.0, 0.0, 0.1099], ["Ga", 0.1667, 0.3333, 0.1099], ["Ga", 0.3333, 0.6667, 0.1099], ["Ga", 0.3333, 0.1667, 0.1099], ["Ga", 0.5, 0.5, 0.1099], ["Ga", 0.6667, 0.8333, 0.1099], ["Ga", 0.5, 0.0, 0.1099], ["Ga", 0.6667, 0.3333, 0.1099], ["Ga", 0.8333, 0.6667, 0.1099], ["Ga", 0.8333, 0.1667, 0.1099], ["N", 0.1667, 0.6667, 0.1235], ["N", 0.3333, 1.0, 0.1235], ["N", 0.1667, 0.1667, 0.1235], ["N", 0.3333, 0.5, 0.1235], ["N", 0.5, 0.8333, 0.1235], ["N", 0.5, 0.3333, 0.1235], ["N", 0.6667, 0.6667, 0.1235], ["N", 0.8333, 1.0, 0.1235], ["N", 0.6667, 0.1667, 0.1235], ["N", 0.8333, 0.5, 0.1235], ["N", 0.0, 0.8333, 0.1235], ["N", 1.0, 0.3333, 0.1235], ["Ga", 0.1667, 0.6667, 0.1649], ["Ga", 0.3333, 1.0, 0.1649], ["Ga", 0.1667, 0.1667, 0.1649], ["Ga", 0.3333, 0.5, 0.1649], ["Ga", 0.5, 0.8333, 0.1649], ["Ga", 0.5, 0.3333, 0.1649], ["Ga", 0.6667, 0.6667, 0.1649], ["Ga", 0.8333, 1.0, 0.1649], ["Ga", 0.6667, 0.1667, 0.1649], ["Ga", 0.8333, 0.5, 0.1649], ["Ga", 0.0, 0.8333, 0.1649], ["Ga", 1.0, 0.3333, 0.1649], ["N", 0.0, 0.5, 0.1785], ["N", 0.1667, 0.8333, 0.1785], ["N", 0.0, 0.0, 0.1785], ["N", 0.1667, 0.3333, 0.1785], ["N", 0.3333, 0.6667, 0.1785], ["N", 0.3333, 0.1667, 0.1785], ["N", 0.5, 0.5, 0.1785], ["N", 0.6667, 0.8333, 0.1785], ["N", 0.5, 0.0, 0.1785], ["N", 0.6667, 0.3333, 0.1785], ["N", 0.8333, 0.6667, 0.1785], ["N", 0.8333, 0.1667, 0.1785], ["Ga", 0.0, 0.5, 0.2199], ["Ga", 0.1667, 0.8333, 0.2199], ["Ga", 0.0, 0.0, 0.2199], ["Ga", 0.1667, 0.3333, 0.2199], ["Ga", 0.3333, 0.6667, 0.2199], ["Ga", 0.3333, 0.1667, 0.2199], ["Ga", 0.5, 0.5, 0.2199], ["Ga", 0.6667, 0.8333, 0.2199], ["Ga", 0.5, 0.0, 0.2199], ["Ga", 0.6667, 0.3333, 0.2199], ["Ga", 0.8333, 0.6667, 0.2199], ["Ga", 0.8333, 0.1667, 0.2199], ["N", 0.1667, 0.6667, 0.2334], ["N", 0.3333, 1.0, 0.2334], ["N", 0.1667, 0.1667, 0.2334], ["N", 0.3333, 0.5, 0.2334], ["N", 0.5, 0.8333, 0.2334], ["N", 0.5, 0.3333, 0.2334], ["N", 0.6667, 0.6667, 0.2334], ["N", 0.8333, 1.0, 0.2334], ["N", 0.6667, 0.1667, 0.2334], ["N", 0.8333, 0.5, 0.2334], ["N", 0.0, 0.8333, 0.2334], ["N", 1.0, 0.3333, 0.2334], ["H", 0.3333, 1.0, 0.255], ["H", 0.1667, 0.1667, 0.255], ["H", 0.3333, 0.5, 0.255], ["H", 0.5, 0.8333, 0.255], ["H", 0.6667, 0.6667, 0.255], ["H", 0.6667, 0.1667, 0.255], ["H", 0.8333, 0.5, 0.255], ["H", 0.0, 0.8333, 0.255], ["H", 1.0, 0.3333, 0.255], ["N", 0.03, 0.3412, 0.8725], ["Al", 0.477, 0.0291, 0.8791], ["Si", 0.3194, 0.2544, 0.8115], ["O", 0.0507, 0.0332, 0.9604], ["Al", 0.2908, 0.4087, 0.9355], ["Si", 0.729, 0.4497, 0.9428], ["Al", 0.4147, 0.3774, 0.7455], ["O", 0.2123, 0.4844, 0.728], ["N", 0.5922, 0.7783, 0.8539], ["N", 0.53, 0.542, 0.7252], ["N", 0.4278, 0.5439, 0.9574], ["N", 0.7733, 0.412, 0.8588], ["Si", 0.5435, 0.2956, 0.6552], ["O", 0.6748, 0.8384, 0.7245], ["N", 0.4834, 0.3606, 0.8241], ["N", 0.8442, 0.225, 0.6597], ["Al", 0.5298, 0.1357, 0.7253], ["O", 0.3606, 0.7559, 0.7288], ["Si", 0.9265, 0.2401, 0.8999], ["O", 0.3015, 0.1507, 0.7854], ["O", 0.1383, 0.4208, 0.8131], ["Si", 0.4148, 0.7289, 0.8551], ["Al", 0.2374, 0.5755, 0.7986], ["Si", 0.4721, 0.6633, 0.6483], ["N", 0.9091, 0.6732, 0.8023], ["O", 0.965, 0.9807, 0.8701], ["Al", 0.9835, 0.1758, 0.6547], ["Al", 0.4998, 0.0261, 0.67], ["Al", 0.9003, 0.5525, 0.8826], ["Si", 0.586, 0.7691, 0.8153], ["O", 0.3163, 0.9365, 0.6741], ["N", 0.9941, 0.4771, 0.6307], ["O", 0.2925, 0.5852, 0.8669], ["O", 0.1449, 0.7527, 0.8216], ["N", 0.5138, 0.2218, 0.878], ["N", 0.9192, 0.1078, 0.8297], ["Al", 0.0761, 0.7174, 0.7835], ["O", 0.5222, 0.3037, 0.735], ["O", 0.9333, 0.7767, 0.9563], ["O", 0.8376, 0.1256, 0.7241], ["N", 0.9883, 0.1515, 0.9151], ["N", 0.6463, 0.8039, 0.6361], ["Al", 0.3315, 0.8499, 0.8206], ["Si", 0.7018, 0.2541, 0.8744], ["O", 0.579, 0.3182, 0.9291], ["O", 0.1175, 0.4678, 0.6784], ["N", 0.1238, 0.8858, 0.7668], ["N", 0.6665, 0.8093, 0.9581], ["N", 0.1661, 0.6286, 0.7705], ["Si", 0.1405, 0.4856, 0.6444], ["O", 0.0687, 0.9067, 0.9112], ["N", 0.6875, 0.236, 0.749], ["Si", 0.8563, 0.0569, 0.7951], ["Si", 0.2479, 0.019, 0.6546], ["Al", 0.8482, 0.9741, 0.7192], ["O", 0.8036, 0.6302, 0.6336], ["Si", 0.9422, 0.8444, 0.8881], ["Si", 0.0082, 0.1557, 0.9491], ["O", 0.3744, 0.9663, 0.7942], ["Si", 0.9991, 0.7619, 0.8318], ["Si", 0.0381, 0.0502, 0.8399], ["Al", 0.293, 0.8173, 0.6444], ["N", 0.0257, 0.0125, 0.7264], ["Si", 0.4839, 0.3328, 0.9024], ["O", 0.1543, 0.2978, 0.9612], ["Si", 0.7869, 0.8576, 0.658], ["N", 0.8529, 0.4915, 0.678], ["N", 0.3662, 0.2008, 0.6388], ["N", 0.1427, 0.3274, 0.6333], ["O", 0.0735, 0.5924, 0.8874], ["Al", 0.7607, 0.1128, 0.6899], ["O", 0.4781, 0.7465, 0.6773], ["O", 0.9356, 0.3762, 0.7267], ["N", 0.5799, 0.0154, 0.7019], ["O", 0.5138, 0.0578, 0.9657], ["O", 0.8033, 0.5105, 0.7306], ["O", 0.5254, 0.1901, 0.6811], ["N", 0.6905, 0.9364, 0.8055], ["Si", 0.1498, 0.5025, 0.8875], ["N", 0.3998, 0.7171, 0.8164], ["O", 0.8352, 0.5338, 0.9179], ["O", 0.5113, 0.7124, 0.91], ["N", 0.3445, 0.4653, 0.6763], ["N", 0.7804, 0.7313, 0.6823], ["N", 0.6461, 0.0948, 0.8588], ["O", 0.9461, 0.9985, 0.7791], ["Al", 0.6091, 0.6704, 0.8875], ["O", 0.9329, 0.9956, 0.6372], ["Al", 0.5956, 0.3913, 0.8553], ["O", 0.8808, 0.1939, 0.7764], ["N", 0.2212, 0.9028, 0.9583], ["N", 0.4633, 0.0011, 0.9163], ["Si", 0.8452, 0.3784, 0.6509], ["O", 0.7872, 0.7688, 0.9048], ["O", 0.8235, 0.9909, 0.6811], ["N", 0.1786, 0.8843, 0.6313], ["N", 0.681, 0.3252, 0.6341], ["N", 0.1855, 0.2073, 0.8338], ["O", 0.202, 0.476, 0.9169], ["N", 0.2961, 0.6506, 0.6348], ["Al", 0.5163, 0.8269, 0.7108], ["Si", 0.3824, 0.9177, 0.9465], ["Si", 0.7607, 0.5807, 0.6663], ["N", 0.5812, 0.4464, 0.6722], ["O", 0.3818, 0.8636, 0.8574], ["Si", 0.4979, 0.7136, 0.9447], ["N", 0.7745, 0.2393, 0.9065], ["O", 0.3797, 0.404, 0.7819], ["N", 0.9373, 0.7235, 0.865], ["O", 0.0825, 0.6357, 0.7168], ["Si", 0.1507, 0.1368, 0.7057], ["N", 0.8355, 0.7568, 0.7522], ["Si", 0.2009, 0.4048, 0.6984], ["Al", 0.7242, 0.0052, 0.8435], ["N", 0.5634, 0.4879, 0.8836], ["O", 0.8772, 0.1475, 0.9654], ["N", 0.6297, 0.6549, 0.801], ["Si", 0.9932, 0.9122, 0.7567], ["Si", 0.0806, 0.9063, 0.9453], ["Si", 0.7758, 0.6584, 0.7825], ["N", 0.6635, 0.4794, 0.776], ["Si", 0.4622, 0.4471, 0.6961], ["Al", 0.7051, 0.6924, 0.7221], ["Al", 0.0728, 0.2967, 0.8386], ["Si", 0.2076, 0.6301, 0.7359], ["Si", 0.6784, 0.385, 0.7496], ["O", 0.4742, 0.9615, 0.6343], ["O", 0.3392, 0.3008, 0.9165], ["O", 0.1656, 0.0592, 0.6774], ["Si", 0.5397, 0.4769, 0.7978], ["O", 0.3683, 0.0379, 0.7408], ["O", 0.0559, 0.9283, 0.8253], ["N", 0.6995, 0.5559, 0.9639], ["Si", 0.2946, 0.0094, 0.7711], ["N", 0.2943, 0.2927, 0.7156], ["N", 0.3837, 0.7689, 0.957], ["O", 0.744, 0.3302, 0.962], ["Al", 0.7632, 0.7287, 0.9441], ["Si", 0.9252, 0.5056, 0.7115], ["Al", 0.6179, 0.1652, 0.9345], ["O", 0.0791, 0.2269, 0.6892], ["Si", 0.8393, 0.2391, 0.7468], ["Al", 0.3255, 0.3645, 0.644], ["N", 0.4582, 0.5259, 0.6284]]}, "structure_after_r2scan": {"lattice_angstrom": [[9.567, 5.524, 0.0], [-9.567, 5.524, 0.0], [0.0, 0.0, 47.245]], "sites_fractional": [["Ga", 0.9933, 0.5011, 0.5926], ["Ga", 0.1577, 0.8417, 0.5932], ["Ga", 0.9864, 0.9932, 0.5968], ["Ga", 0.1561, 0.3278, 0.5928], ["Ga", 0.3206, 0.6583, 0.5932], ["Ga", 0.337, 0.1694, 0.5959], ["Ga", 0.4959, 0.5075, 0.5923], ["Ga", 0.6588, 0.8259, 0.5966], ["Ga", 0.4935, 0.9924, 0.5949], ["Ga", 0.6642, 0.3341, 0.595], ["Ga", 0.8215, 0.6571, 0.5955], ["Ga", 0.8268, 0.1658, 0.5879], ["N", 0.1598, 0.6718, 0.5801], ["N", 0.3347, 0.0044, 0.5803], ["N", 0.1603, 0.1581, 0.5828], ["N", 0.3188, 0.4942, 0.5781], ["N", 0.493, 0.8266, 0.5812], ["N", 0.4981, 0.3361, 0.581], ["N", 0.6655, 0.6684, 0.5794], ["N", 0.8249, 0.9966, 0.5813], ["N", 0.6576, 0.1615, 0.5808], ["N", 0.8269, 0.4971, 0.5796], ["N", 0.9852, 0.83, 0.5813], ["N", 0.993, 0.3307, 0.5785], ["Ga", 0.1664, 0.6678, 0.539], ["Ga", 0.3341, 0.0012, 0.5392], ["Ga", 0.1661, 0.1649, 0.54], ["Ga", 0.3318, 0.4998, 0.5381], ["Ga", 0.4995, 0.8322, 0.5396], ["Ga", 0.4996, 0.3337, 0.5395], ["Ga", 0.6673, 0.6672, 0.539], ["Ga", 0.8322, 0.9976, 0.539], ["Ga", 0.6638, 0.166, 0.5386], ["Ga", 0.8323, 0.5003, 0.5389], ["Ga", 0.9971, 0.8324, 0.5396], ["Ga", 0.0008, 0.3343, 0.5376], ["N", 0.0, 0.5, 0.5254], ["N", 0.1667, 0.8333, 0.5254], ["N", 0.0, 0.0, 0.5254], ["N", 0.1667, 0.3333, 0.5254], ["N", 0.3333, 0.6667, 0.5254], ["N", 0.3333, 0.1667, 0.5254], ["N", 0.5, 0.5, 0.5254], ["N", 0.6667, 0.8333, 0.5254], ["N", 0.5, 0.0, 0.5254], ["N", 0.6667, 0.3333, 0.5254], ["N", 0.8333, 0.6667, 0.5254], ["N", 0.8333, 0.1667, 0.5254], ["Ga", 0.0, 0.5, 0.4839], ["Ga", 0.1667, 0.8333, 0.4839], ["Ga", 0.0, 0.0, 0.4839], ["Ga", 0.1667, 0.3333, 0.4839], ["Ga", 0.3333, 0.6667, 0.4839], ["Ga", 0.3333, 0.1667, 0.4839], ["Ga", 0.5, 0.5, 0.4839], ["Ga", 0.6667, 0.8333, 0.4839], ["Ga", 0.5, 0.0, 0.4839], ["Ga", 0.6667, 0.3333, 0.4839], ["Ga", 0.8333, 0.6667, 0.4839], ["Ga", 0.8333, 0.1667, 0.4839], ["N", 0.1667, 0.6667, 0.4704], ["N", 0.3333, 1.0, 0.4704], ["N", 0.1667, 0.1667, 0.4704], ["N", 0.3333, 0.5, 0.4704], ["N", 0.5, 0.8333, 0.4704], ["N", 0.5, 0.3333, 0.4704], ["N", 0.6667, 0.6667, 0.4704], ["N", 0.8333, 1.0, 0.4704], ["N", 0.6667, 0.1667, 0.4704], ["N", 0.8333, 0.5, 0.4704], ["N", 0.0, 0.8333, 0.4704], ["N", 1.0, 0.3333, 0.4704], ["Ga", 0.1667, 0.6667, 0.429], ["Ga", 0.3333, 1.0, 0.429], ["Ga", 0.1667, 0.1667, 0.429], ["Ga", 0.3333, 0.5, 0.429], ["Ga", 0.5, 0.8333, 0.429], ["Ga", 0.5, 0.3333, 0.429], ["Ga", 0.6667, 0.6667, 0.429], ["Ga", 0.8333, 1.0, 0.429], ["Ga", 0.6667, 0.1667, 0.429], ["Ga", 0.8333, 0.5, 0.429], ["Ga", 0.0, 0.8333, 0.429], ["Ga", 1.0, 0.3333, 0.429], ["N", 0.0, 0.5, 0.4154], ["N", 0.1667, 0.8333, 0.4154], ["N", 0.0, 0.0, 0.4154], ["N", 0.1667, 0.3333, 0.4154], ["N", 0.3333, 0.6667, 0.4154], ["N", 0.3333, 0.1667, 0.4154], ["N", 0.5, 0.5, 0.4154], ["N", 0.6667, 0.8333, 0.4154], ["N", 0.5, 0.0, 0.4154], ["N", 0.6667, 0.3333, 0.4154], ["N", 0.8333, 0.6667, 0.4154], ["N", 0.8333, 0.1667, 0.4154], ["Ga", 0.0, 0.5, 0.374], ["Ga", 0.1667, 0.8333, 0.374], ["Ga", 0.0, 0.0, 0.374], ["Ga", 0.1667, 0.3333, 0.374], ["Ga", 0.3333, 0.6667, 0.374], ["Ga", 0.3333, 0.1667, 0.374], ["Ga", 0.5, 0.5, 0.374], ["Ga", 0.6667, 0.8333, 0.374], ["Ga", 0.5, 0.0, 0.374], ["Ga", 0.6667, 0.3333, 0.374], ["Ga", 0.8333, 0.6667, 0.374], ["Ga", 0.8333, 0.1667, 0.374], ["N", 0.1667, 0.6667, 0.3604], ["N", 0.3333, 1.0, 0.3604], ["N", 0.1667, 0.1667, 0.3604], ["N", 0.3333, 0.5, 0.3604], ["N", 0.5, 0.8333, 0.3604], ["N", 0.5, 0.3333, 0.3604], ["N", 0.6667, 0.6667, 0.3604], ["N", 0.8333, 1.0, 0.3604], ["N", 0.6667, 0.1667, 0.3604], ["N", 0.8333, 0.5, 0.3604], ["N", 0.0, 0.8333, 0.3604], ["N", 1.0, 0.3333, 0.3604], ["H", 0.3333, 1.0, 0.3388], ["H", 0.1667, 0.1667, 0.3388], ["H", 0.3333, 0.5, 0.3388], ["H", 0.5, 0.8333, 0.3388], ["H", 0.6667, 0.6667, 0.3388], ["H", 0.6667, 0.1667, 0.3388], ["H", 0.8333, 0.5, 0.3388], ["H", 0.0, 0.8333, 0.3388], ["H", 1.0, 0.3333, 0.3388], ["Ga", 0.0079, 0.5032, 0.0066], ["Ga", 0.1766, 0.8416, 0.9981], ["Ga", 0.0056, 0.999, 0.0021], ["Ga", 0.1799, 0.3417, 0.0003], ["Ga", 0.3456, 0.6771, 0.9949], ["Ga", 0.3412, 0.1684, 0.006], ["Ga", 0.5221, 0.517, 0.989], ["Ga", 0.6725, 0.8344, 0.9976], ["Ga", 0.5121, 0.0065, 0.003], ["Ga", 0.679, 0.333, 0.9995], ["Ga", 0.829, 0.6605, 0.9968], ["Ga", 0.8425, 0.1656, 0.002], ["N", 0.1751, 0.6735, 0.0116], ["N", 0.3403, 0.002, 0.0153], ["N", 0.1733, 0.1695, 0.0142], ["N", 0.3386, 0.5088, 0.0125], ["N", 0.5089, 0.8384, 0.0137], ["N", 0.5095, 0.3387, 0.01], ["N", 0.671, 0.6691, 0.0133], ["N", 0.8395, 0.9969, 0.0146], ["N", 0.6796, 0.1714, 0.015], ["N", 0.8405, 0.5027, 0.0137], ["N", 0.005, 0.831, 0.0128], ["N", 0.0091, 0.3368, 0.0141], ["Ga", 0.1713, 0.6699, 0.0544], ["Ga", 0.3337, 0.999, 0.0561], ["Ga", 0.1664, 0.1674, 0.0557], ["Ga", 0.3356, 0.5028, 0.0531], ["Ga", 0.5016, 0.8324, 0.0543], ["Ga", 0.5031, 0.3385, 0.0537], ["Ga", 0.6658, 0.6665, 0.0535], ["Ga", 0.8321, 0.9971, 0.0551], ["Ga", 0.6682, 0.1674, 0.0556], ["Ga", 0.8331, 0.5017, 0.0553], ["Ga", 0.9997, 0.8316, 0.0541], ["Ga", 0.0015, 0.3326, 0.0557], ["N", 0.0, 0.5, 0.0685], ["N", 0.1667, 0.8333, 0.0685], ["N", 0.0, 0.0, 0.0685], ["N", 0.1667, 0.3333, 0.0685], ["N", 0.3333, 0.6667, 0.0685], ["N", 0.3333, 0.1667, 0.0685], ["N", 0.5, 0.5, 0.0685], ["N", 0.6667, 0.8333, 0.0685], ["N", 0.5, 0.0, 0.0685], ["N", 0.6667, 0.3333, 0.0685], ["N", 0.8333, 0.6667, 0.0685], ["N", 0.8333, 0.1667, 0.0685], ["Ga", 0.0, 0.5, 0.1099], ["Ga", 0.1667, 0.8333, 0.1099], ["Ga", 0.0, 0.0, 0.1099], ["Ga", 0.1667, 0.3333, 0.1099], ["Ga", 0.3333, 0.6667, 0.1099], ["Ga", 0.3333, 0.1667, 0.1099], ["Ga", 0.5, 0.5, 0.1099], ["Ga", 0.6667, 0.8333, 0.1099], ["Ga", 0.5, 0.0, 0.1099], ["Ga", 0.6667, 0.3333, 0.1099], ["Ga", 0.8333, 0.6667, 0.1099], ["Ga", 0.8333, 0.1667, 0.1099], ["N", 0.1667, 0.6667, 0.1235], ["N", 0.3333, 1.0, 0.1235], ["N", 0.1667, 0.1667, 0.1235], ["N", 0.3333, 0.5, 0.1235], ["N", 0.5, 0.8333, 0.1235], ["N", 0.5, 0.3333, 0.1235], ["N", 0.6667, 0.6667, 0.1235], ["N", 0.8333, 1.0, 0.1235], ["N", 0.6667, 0.1667, 0.1235], ["N", 0.8333, 0.5, 0.1235], ["N", 0.0, 0.8333, 0.1235], ["N", 1.0, 0.3333, 0.1235], ["Ga", 0.1667, 0.6667, 0.1649], ["Ga", 0.3333, 1.0, 0.1649], ["Ga", 0.1667, 0.1667, 0.1649], ["Ga", 0.3333, 0.5, 0.1649], ["Ga", 0.5, 0.8333, 0.1649], ["Ga", 0.5, 0.3333, 0.1649], ["Ga", 0.6667, 0.6667, 0.1649], ["Ga", 0.8333, 1.0, 0.1649], ["Ga", 0.6667, 0.1667, 0.1649], ["Ga", 0.8333, 0.5, 0.1649], ["Ga", 0.0, 0.8333, 0.1649], ["Ga", 1.0, 0.3333, 0.1649], ["N", 0.0, 0.5, 0.1785], ["N", 0.1667, 0.8333, 0.1785], ["N", 0.0, 0.0, 0.1785], ["N", 0.1667, 0.3333, 0.1785], ["N", 0.3333, 0.6667, 0.1785], ["N", 0.3333, 0.1667, 0.1785], ["N", 0.5, 0.5, 0.1785], ["N", 0.6667, 0.8333, 0.1785], ["N", 0.5, 0.0, 0.1785], ["N", 0.6667, 0.3333, 0.1785], ["N", 0.8333, 0.6667, 0.1785], ["N", 0.8333, 0.1667, 0.1785], ["Ga", 0.0, 0.5, 0.2199], ["Ga", 0.1667, 0.8333, 0.2199], ["Ga", 0.0, 0.0, 0.2199], ["Ga", 0.1667, 0.3333, 0.2199], ["Ga", 0.3333, 0.6667, 0.2199], ["Ga", 0.3333, 0.1667, 0.2199], ["Ga", 0.5, 0.5, 0.2199], ["Ga", 0.6667, 0.8333, 0.2199], ["Ga", 0.5, 0.0, 0.2199], ["Ga", 0.6667, 0.3333, 0.2199], ["Ga", 0.8333, 0.6667, 0.2199], ["Ga", 0.8333, 0.1667, 0.2199], ["N", 0.1667, 0.6667, 0.2334], ["N", 0.3333, 1.0, 0.2334], ["N", 0.1667, 0.1667, 0.2334], ["N", 0.3333, 0.5, 0.2334], ["N", 0.5, 0.8333, 0.2334], ["N", 0.5, 0.3333, 0.2334], ["N", 0.6667, 0.6667, 0.2334], ["N", 0.8333, 1.0, 0.2334], ["N", 0.6667, 0.1667, 0.2334], ["N", 0.8333, 0.5, 0.2334], ["N", 0.0, 0.8333, 0.2334], ["N", 1.0, 0.3333, 0.2334], ["H", 0.3333, 1.0, 0.255], ["H", 0.1667, 0.1667, 0.255], ["H", 0.3333, 0.5, 0.255], ["H", 0.5, 0.8333, 0.255], ["H", 0.6667, 0.6667, 0.255], ["H", 0.6667, 0.1667, 0.255], ["H", 0.8333, 0.5, 0.255], ["H", 0.0, 0.8333, 0.255], ["H", 1.0, 0.3333, 0.255], ["N", 0.0258, 0.3358, 0.873], ["Al", 0.4729, 0.0244, 0.8789], ["Si", 0.3147, 0.2507, 0.8117], ["O", 0.0496, 0.0312, 0.9608], ["Al", 0.2888, 0.4057, 0.9351], ["Si", 0.7244, 0.4456, 0.9426], ["Al", 0.4121, 0.3737, 0.7461], ["O", 0.2072, 0.4786, 0.7286], ["N", 0.5877, 0.7746, 0.8537], ["N", 0.5265, 0.5376, 0.7256], ["N", 0.4259, 0.54, 0.9574], ["N", 0.7703, 0.4069, 0.8593], ["Si", 0.5409, 0.292, 0.6556], ["O", 0.6705, 0.8335, 0.7249], ["N", 0.4786, 0.3559, 0.8245], ["N", 0.8408, 0.2202, 0.6601], ["Al", 0.5261, 0.1315, 0.7263], ["O", 0.3577, 0.7495, 0.7294], ["Si", 0.922, 0.2341, 0.9002], ["O", 0.2965, 0.149, 0.7851], ["O", 0.1344, 0.4165, 0.814], ["Si", 0.4099, 0.724, 0.8547], ["Al", 0.2312, 0.5688, 0.7985], ["Si", 0.4701, 0.6605, 0.6486], ["N", 0.9054, 0.6703, 0.8028], ["O", 0.9589, 0.9743, 0.8702], ["Al", 0.98, 0.1709, 0.6553], ["Al", 0.4931, 0.02, 0.6707], ["Al", 0.8974, 0.5472, 0.8828], ["Si", 0.5812, 0.7648, 0.815], ["O", 0.3097, 0.9307, 0.6747], ["N", 0.992, 0.474, 0.6313], ["O", 0.2899, 0.581, 0.8672], ["O", 0.1409, 0.7445, 0.8218], ["N", 0.5105, 0.2172, 0.8782], ["N", 0.9139, 0.1011, 0.8301], ["Al", 0.071, 0.7127, 0.7836], ["O", 0.5181, 0.2981, 0.7357], ["O", 0.929, 0.7752, 0.9572], ["O", 0.8321, 0.1192, 0.7244], ["N", 0.9845, 0.1456, 0.9151], ["N", 0.6438, 0.801, 0.6364], ["Al", 0.3271, 0.8442, 0.8203], ["Si", 0.6986, 0.2482, 0.8745], ["O", 0.5744, 0.3146, 0.9291], ["O", 0.1153, 0.4636, 0.6788], ["N", 0.1203, 0.8821, 0.7676], ["N", 0.6636, 0.8061, 0.9582], ["N", 0.16, 0.6231, 0.7707], ["Si", 0.1379, 0.4814, 0.645], ["O", 0.0619, 0.9006, 0.9116], ["N", 0.6846, 0.2309, 0.7495], ["Si", 0.8525, 0.0518, 0.7954], ["Si", 0.2432, 0.0155, 0.6552], ["Al", 0.8441, 0.9683, 0.7196], ["O", 0.8014, 0.6273, 0.6338], ["Si", 0.9374, 0.8388, 0.888], ["Si", 0.0076, 0.1544, 0.9489], ["O", 0.3715, 0.9679, 0.7956], ["Si", 0.9969, 0.7567, 0.8322], ["Si", 0.0338, 0.0444, 0.8401], ["Al", 0.2864, 0.8128, 0.6448], ["N", 0.0218, 0.0092, 0.7272], ["Si", 0.4794, 0.3278, 0.902], ["O", 0.1538, 0.2958, 0.9612], ["Si", 0.7847, 0.8534, 0.6584], ["N", 0.8501, 0.4873, 0.6784], ["N", 0.3624, 0.1975, 0.6393], ["N", 0.1395, 0.3234, 0.6338], ["O", 0.0704, 0.5876, 0.8881], ["Al", 0.7554, 0.1069, 0.6902], ["O", 0.4772, 0.7397, 0.6781], ["O", 0.9326, 0.3709, 0.727], ["N", 0.5747, 0.0101, 0.7026], ["O", 0.5107, 0.0543, 0.9655], ["O", 0.8011, 0.5054, 0.7314], ["O", 0.5209, 0.1849, 0.6812], ["N", 0.6854, 0.9317, 0.8052], ["Si", 0.1462, 0.4975, 0.8874], ["N", 0.3947, 0.7118, 0.8163], ["O", 0.8329, 0.531, 0.9182], ["O", 0.5089, 0.7083, 0.9101], ["N", 0.3405, 0.4591, 0.6768], ["N", 0.7772, 0.7271, 0.6826], ["N", 0.6423, 0.0887, 0.8593], ["O", 0.944, 0.9929, 0.7803], ["Al", 0.6043, 0.6659, 0.887], ["O", 0.9319, 0.9923, 0.6376], ["Al", 0.5938, 0.3872, 0.8554], ["O", 0.8792, 0.1894, 0.7766], ["N", 0.2179, 0.9003, 0.9586], ["N", 0.4589, 0.9976, 0.9162], ["Si", 0.8422, 0.3739, 0.6514], ["O", 0.7822, 0.7628, 0.9048], ["O", 0.8203, 0.9864, 0.6813], ["N", 0.1732, 0.8815, 0.6318], ["N", 0.6787, 0.3223, 0.6345], ["N", 0.181, 0.2017, 0.8342], ["O", 0.1985, 0.4723, 0.9171], ["N", 0.2935, 0.6475, 0.6354], ["Al", 0.5124, 0.821, 0.7113], ["Si", 0.3791, 0.9143, 0.9463], ["Si", 0.7583, 0.5765, 0.6666], ["N", 0.5791, 0.4422, 0.6728], ["O", 0.3767, 0.8582, 0.8573], ["Si", 0.495, 0.7099, 0.9447], ["N", 0.7706, 0.2337, 0.907], ["O", 0.377, 0.4028, 0.7822], ["N", 0.9343, 0.718, 0.8654], ["O", 0.0791, 0.6311, 0.717], ["Si", 0.1468, 0.1329, 0.7066], ["N", 0.8317, 0.7533, 0.7526], ["Si", 0.1975, 0.3992, 0.699], ["Al", 0.718, 0.9979, 0.8435], ["N", 0.5593, 0.4831, 0.8836], ["O", 0.8781, 0.1468, 0.9657], ["N", 0.6263, 0.6499, 0.8015], ["Si", 0.9896, 0.9078, 0.7574], ["Si", 0.0765, 0.9029, 0.9456], ["Si", 0.7722, 0.6542, 0.7829], ["N", 0.6602, 0.4745, 0.7765], ["Si", 0.4601, 0.4441, 0.6964], ["Al", 0.7011, 0.6877, 0.7226], ["Al", 0.0682, 0.2903, 0.8389], ["Si", 0.2032, 0.625, 0.7363], ["Si", 0.6751, 0.3798, 0.7501], ["O", 0.4678, 0.9561, 0.6348], ["O", 0.3355, 0.2952, 0.9168], ["O", 0.1621, 0.0557, 0.6781], ["Si", 0.5361, 0.472, 0.7982], ["O", 0.365, 0.032, 0.7415], ["O", 0.0577, 0.9243, 0.8265], ["N", 0.6972, 0.5526, 0.9641], ["Si", 0.2905, 0.0064, 0.7718], ["N", 0.2895, 0.289, 0.7165], ["N", 0.382, 0.7664, 0.9574], ["O", 0.7397, 0.3267, 0.962], ["Al", 0.7591, 0.7246, 0.9438], ["Si", 0.9219, 0.5005, 0.7119], ["Al", 0.6139, 0.161, 0.934], ["O", 0.0753, 0.2224, 0.6898], ["Si", 0.8363, 0.2338, 0.7472], ["Al", 0.3222, 0.3605, 0.6444], ["N", 0.4577, 0.5229, 0.6292]]}, "definitions": "The barrier for holes is the channel's valence edge less the insulator's, and that for electrons is the insulator's conduction edge less the channel's. By our own rule, the glass's valence edge passes over one filled level for every 20 anions, which in oxides usually puts it 0.2 to 0.7 eV under the highest, and with nitrogen can put it further. Its conduction edge passes over up to as many empty levels that are spread over fewer than ten atoms.", "run_times": ["r²SCAN and HSE06 on the channel's crystal (4 atoms): 11 s on 16 vCPUs (Intel Xeon).", "melt, quench and vibrations of the glass with PET-MAD, 6 runs (122 atoms): 2,355 to 3,455 s each on 4 vCPUs (AMD EPYC).", "r²SCAN relaxation of the glass in the DFT code, 6 runs (122 atoms): 114 to 512 s each on 16 vCPUs (AMD EPYC, Intel Xeon).", "levels of the glass in the DFT code, once with HSE06 and twice with dielectric-dependent PBE0, 6 runs (122 atoms): 150 to 488 s each on 16 vCPUs (AMD EPYC, Intel Xeon).", "melt and quench of the insulator on the channel with PET-MAD, 10 runs (312 atoms): 882 to 1,394 s each on 16 vCPUs (AMD EPYC, Intel Xeon).", "r²SCAN relaxation of the stack in the DFT code, 10 runs (402 atoms): 335 to 996 s each on 16 vCPUs (AMD EPYC, Intel Xeon)."]}